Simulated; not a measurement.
{"formula": "HgCl2", "space_group": "Pnma", "property": "an insulator's quasiparticle gap, as photoemission measures it", "method": {"name": "a repeat of G₀W₀, starting from the crystal as relaxed in r²SCAN+rVV10", "program": "VASP 6.6.1", "settings": {"start": "r²SCAN"}, "as_run": ["G₀W₀ was repeated only on a coarser k-mesh and with the smaller bases, with no estimate of the repeat's own error. The corrections for finer meshes and for the largest basis are our DFT code's in both results, and are unchecked."], "by_quantity": ["band gap, least direct gap: G₀W₀ from r²SCAN"], "the_first_calculation_in_general": "One step of many-body perturbation theory corrects a starting functional's band edges for screened exchange and correlation. Excitons, phonons and spin–orbit coupling, which usually lower absorption edges, are left out. Started from r²SCAN it averaged 0.1 eV above 24 simple solids' measured gaps, and started from HSE06 0.3, scattering by 0.2. From r²SCAN, shallow filled d levels left gaps too narrow, by 1.4 eV in CuCl and 0.5 in ZnO, probably partly because our basis is incomplete. Our DFT code calculates the quasiparticle levels. Our own scripts extrapolate them in plane waves and k-points, interpolate the corrections onto the crystal's denser bands, and for heavy atoms may estimate spin–orbit coupling from its effect in r²SCAN."}, "notes": ["VASP repeated G₀W₀ from r²SCAN on the ground state's structure, with its own PAW files, on 4 k-points. VASP also repeated the runs that extrapolate the basis, up to a cutoff of 165 eV in the screening, on a coarse mesh. The corrections for finer meshes and higher cutoffs are our DFT code's."], "caution": "Some of these results are doubtful; see the notes after them.", "structure": {"cell": {"a": 12.642, "b": 5.863, "c": 4.269}, "sites": [["Hg", "4c", 0.1249, 0.25, 0.0462], ["Cl", "4c", 0.2676, 0.25, 0.3831], ["Cl", "4c", 0.4833, 0.25, 0.7941]], "relaxed_in": "r²SCAN+rVV10", "starting_structure": "a measured one from the Crystallography Open Database"}, "values": {"band_gap_by_G₀W₀_from_r²SCAN_in_eV": 5.22, "least_direct_gap_by_G₀W₀_from_r²SCAN_in_eV": 5.22, "excess_of_the_least_direct_gap_over_the_band_gap_by_G₀W₀_from_r²SCAN_in_eV": 0}, "notes_on_the_results": {"notes": ["Band gap by G₀W₀: 5.22 eV with VASP's runs in place of those of our DFT code, against 5.17 from our DFT code alone.", "G₀W₀ was repeated only on a coarser k-mesh and with the smaller bases, with no estimate of the repeat's own error. The corrections for finer meshes and for the largest basis are our DFT code's in both results, and are unchecked."]}, "run_times": {"this_calculation": ["VASP, G₀W₀@r²SCAN quasiparticle energies with their ground state, 2 runs (12 atoms, 4 k-points): 12 min (848 bands, 105 eV screening cutoff) and 14 min (784 bands, 100 eV screening cutoff) on 16 vCPUs.", "VASP, G₀W₀@r²SCAN quasiparticle energies with their ground state (12 atoms, 4 k-points, 1,620 bands, 165 eV screening cutoff): 18 min on 60 vCPUs (AMD EPYC).", "Together these used 25 vCPU-hours."]}}